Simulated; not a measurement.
{"formula": "Ba2MgAsP", "space_group": "Cmc2_1", "property": "effective masses", "method": {"name": "r²SCAN+rVV10 without spin–orbit coupling or phonons, as the bare bands' conductivity masses, averaged over each edge's carriers at 300 K", "program": "The DFT code and BoltzTraP2 26.3.1", "known_error": "In our tests against HSE06 with spin–orbit coupling, r²SCAN's mean masses were 8% off for the electrons of 12 semiconductors and 13% off for the holes of nine, which were mostly too light."}, "notes": ["A carrier's mass is the harmonic mean over directions.", "The distance to the next band is the least at one k-point, among the states within 0.1 eV of the edge.", "Coordinates of k are in the reciprocal axes of the conventional cell.", "The remaining notes are on the crystal's structure and ground state.", "The gap in r²SCAN+rVV10 is typically 20 to 30% too narrow, by our tests."], "structure": {"cell": {"a": 4.539, "b": 17.186, "c": 7.99}, "sites": [["Ba", "4a", 0, 0.0417, 0], ["Ba", "4a", 0, 0.2008, 0.3191], ["Mg", "4a", 0, 0.4087, 0.1383], ["As", "4a", 0, 0.1686, 0.7116], ["P", "4a", 0, 0.4466, 0.8044]], "relaxed_in": "r²SCAN+rVV10", "starting_structure": "a calculated one, made by putting other elements into a structure from the Materials Project or the Crystallography Open Database and relaxing it with the learned potential PET-OMat"}, "values": {"electron_mass_mₑ": 0.47, "electron_masses_by_direction_mₑ": {"along a": 0.26, "along c": 0.72, "along b": 0.94}, "electron_density_of_states_mass_mₑ": 0.54, "effective_density_of_conduction_states_at_300_K_per_cm3": 1e+19, "conduction_bottom_at": "zone-boundary point k = (0, 1, 0)", "distance_to_the_next_conduction_band_eV": 0.67, "hole_mass_mₑ": 0.83, "hole_masses_by_direction_mₑ": {"along a": 0.47, "along b": 1.2, "along c": 1.5}, "hole_density_of_states_mass_mₑ": 0.83, "effective_density_of_valence_states_at_300_K_per_cm3": 1.9e+19, "valence_top_at": "Γ", "distance_to_the_next_valence_band_eV": 0.08}, "ground_state": {"method": "r²SCAN+rVV10", "program": "dft", "energy_above_hull_meV_per_atom": 9, "magnetic_order": "none"}, "run_times": {"this_property": ["r²SCAN+rVV10 single point with band energies (10 atoms, 45 k-points, bands at 40 k-points): 24 s on 4 vCPUs (AMD EPYC).", "r²SCAN+rVV10 single point with band energies, 5 runs (10 atoms, 45 k-points): from 12 s (bands at 120 k-points) to 22 s (bands at 320 k-points) on 16 vCPUs (AMD EPYC), summing to 86 s.", "BoltzTraP2, band interpolation and Boltzmann transport (10 atoms, 6 bands, 470 irreducible k-points): 12 s on 4 vCPUs (Intel Xeon).", "Together these used 25 vCPU-minutes."]}}